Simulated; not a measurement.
{"formula": "Ni2ZnGe", "space_group": "P4/mmm", "property": "electric field gradients and quadrupole couplings", "method": {"name": "r²SCAN", "program": "our DFT code", "known_error": "In our tests on 74 crystals, 83 quadrupole couplings of various elements lay typically 10% from the measured ones, and within 25% four times in five, though small ones can be far off."}, "notes": ["The gradients are for atoms at rest. Vzz is the tensor's principal value of largest size. A coupling is the size of eQVzz/h, for the isotope's tabulated quadrupole moment Q (Stone, IAEA, INDC(NDS)-0833, 2021).", "The gradient at Ni is less sure than the known error says. In our repeats of gradients over 0.3 × 10²¹ V/m² that passed our other checks, our DFT code's and VASP's sizes differed by over a quarter at 17 of 48 sites of Ni and 12 of 44 of Ir, against 4% of all others."], "caution": "Some of these results are doubtful; see the notes after them.", "structure": {"cell": {"a": 3.99, "c": 2.977}, "sites": [["Ni", "2e", 0, 0.5, 0.5], ["Zn", "1a", 0, 0, 0], ["Ge", "1c", 0.5, 0.5, 0]], "relaxed_in": "r²SCAN", "starting_structure": "a calculated one from the Alexandria database"}, "values": {"sites": {"Ni": {"Vzz_1e21_V_per_m2": -3.49, "asymmetry": 0.13, "isotope": "61Ni", "quadrupole_coupling_size_MHz": 13.7, "highest_NQR_line_MHz": 6.85}, "Zn": {"Vzz_1e21_V_per_m2": -2.88, "asymmetry": 0.0, "Vzz_axis": "along c", "isotope": "67Zn", "quadrupole_coupling_size_MHz": 8.51, "highest_NQR_line_MHz": 2.55}, "Ge": {"Vzz_1e21_V_per_m2": 3.03, "asymmetry": 0.0, "isotope": "73Ge", "quadrupole_coupling_size_MHz": 14.4, "highest_NQR_line_MHz": 2.39}}}, "ground_state": {"method": "r²SCAN", "program": "our DFT code", "energy_above_hull_meV_per_atom": 64, "magnetic_order": "none"}, "notes_on_the_results": {"notes": ["At Ni and Ge, a coarser mesh of k-points may change the gradient by up to a quarter, or by 0.04 × 10²¹ V/m² where it is small.", "The remaining notes are on the crystal's structure and ground state.", "Another structure of this formula, one from the Materials Project in space group Fm-3m, lies 15 meV per atom below the crystal."]}, "run_times": {"this_property": ["Our DFT code, r²SCAN single point with electric field gradients (4 atoms, 20,384 k-points): 42 s on 16 vCPUs (Intel Xeon).", "Our DFT code, r²SCAN single point with electric field gradients (4 atoms, 8,100 k-points): 38 s on 4 vCPUs (Intel Xeon).", "Together these used 14 vCPU-minutes."]}}